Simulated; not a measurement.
{"material": "amorphous SiO₂/largely crystalline HfO₂ with an oxide layer of 50% Al and 50% Sc", "family": "dipole layers between amorphous silica and largely crystalline hafnia", "design": {"dopant": "Sc", "codopant": "Al", "share": 50}, "added_cations_1e14_per_cm2": {"Al": 3.63, "Sc": 3.63}, "method": "Learned potentials made this structure. NEP89 quenched the two films, and PET-MAD relaxed them, and then, with every mass set to 25 u, melted the middle of the stack at 5000 K, held it at 3200 K for 4.5 ps, cooled it to 1400 K in 9 ps and then to 100 K, and relaxed it. r²SCAN at 500 eV (PAW, Γ point, dipole correction) then relaxed it for up to 12 steps, towards 0.12 eV/Å. Atoms tagged 0 stayed where the potentials put them, and those tagged 2 moved as one body. The undoped stacks' and crystalline oxides' values were calculated beforehand in the DFT code, with the same PAW files. A threshold shift is the vacuum step of a blank, which is the same stack with a layer of HfO₂, less this stack's.", "check_against_measurements": "This method missed its check: for six elements, differences between mean shifts were 0.32 V off, where 0.25 was allowed and predicting no change gives 0.44. That supports a large change's direction, and not its size. The other quantities are unchecked. Measured with Al alone, in other stacks: +40 mV for each 10¹⁴/cm² (Suarez-Segovia et al., IEEE Electron Device Letters), and +0.12 V for 0.56 nm of its oxide (Zheng et al., IEEE Transactions on Electron Devices, 2022). Measured with Sc alone, in other stacks: −0.05 V for a whole film of its oxide, with fixed charge taken out (Adachi et al., ECS Transactions 11(4), 157, 2007).", "limits": "There is no silicon channel, gate metal or fixed charge, and the layer was put at the interface by hand. The potentials have no explicit long-range electrostatics. PET-MAD's energies favour large dipoles more than r²SCAN's do, so it probably exaggerates differences between layers. The slab's free faces can set its gap. The melt's height is fixed by an assumed volume for each oxide, which the added thickness mostly repeats.", "note": "This is one small glass. Its step scatters from glass to glass by 0.6 to 1.2 V, depending on the layer, so only the mean of many is a prediction. A state's shares are as the DFT code divides it among the atoms, and another division would give other shares.", "zero_of_the_shifts": "The blank only adds HfO₂ to HfO₂, which should shift nothing, yet its vacuum step lies 0.26 ± 0.05 V from that of the stack with no layer, for an unknown cause. So the zero of these shifts is unsure by about that much, and those from the blank were mostly more negative than the measured ones. This layer's mean shift is negative from the blank and positive from the stack with no layer, so the calculation doesn't show which way it moves a threshold.", "threshold_shift_of_all_cells_V": {"mean": -0.108, "standard_error": 0.071, "cells": 127, "mean_from_the_stack_with_no_layer": 0.156}, "r2SCAN": {"vacuum_step_hafnia_less_silica_eV": -0.863, "slab_gap_eV": 4.133, "highest_filled_state_shares": {"O": 0.95, "Si": 0.0, "Hf": 0.03, "Sc": 0.02, "Al": 0.0}, "lowest_empty_state_shares": {"O": 0.27, "Si": 0.01, "Hf": 0.1, "Sc": 0.62, "Al": 0.01}, "threshold_shift_V": -0.797, "largest_force_left_eV_per_angstrom": 0.061, "dopants": {"Al": {"effective_coordination_number": 4.17, "oxygen_bond_angstrom": 1.792, "share_of_its_oxygens_on_Si": 0.53, "share_of_its_oxygens_on_Hf": 0.33}, "Sc": {"effective_coordination_number": 4.87, "oxygen_bond_angstrom": 2.077, "share_of_its_oxygens_on_Si": 0.33, "share_of_its_oxygens_on_Hf": 0.67}}, "Si_O_Si_bridges": 40, "oxygens_on_one_Si": 15, "O_O_bonds": 0}, "structure_from_the_learned_potentials": {"cell_angstrom": [10.5, 10.5, 29.0], "elements": "O O O O O O Si O O O O Si O Si O O O O O O Si Si O O O Si O O Si Si O O Si O O O Si Si O O O Si O Si O Si O O O O O Si Si Si O O Si Si O Si O Si O Si O O O Si O O O Si O Hf Hf O O Hf O Hf Hf O O Hf O O Hf O O O O O Hf Hf Hf O O O O O O Hf O Hf O O O Hf O Hf O Hf Hf Hf O O Hf O O O O O O Hf O O O O O O O O Hf O O O Hf Hf O O Hf Hf O O O Sc O Sc O Al Sc O Al O Al O O O O O Al Sc O O", "tags": "01110010100100101010101110010100001011001011010001100111001001001101110112221122112222222111111122212222122211122111112121111222112112212122211111111111111111111111", "positions_angstrom": [[5.513, 0.102, 5.702], [9.392, 0.704, 9.895], [1.982, 3.06, 11.531], [6.241, 7.304, 10.618], [1.048, 9.253, 6.465], [4.401, 6.578, 8.59], [4.224, 4.059, 9.597], [0.268, 1.223, 5.661], [6.192, 2.924, 13.001], [9.171, 1.807, 7.647], [7.974, 6.078, 5.533], [7.699, 2.385, 13.216], [6.774, 4.021, 6.511], [9.333, 6.546, 8.274], [0.41, 10.119, 17.96], [2.059, 8.61, 8.779], [1.321, 7.34, 11.045], [5.366, 3.629, 8.592], [9.518, 6.575, 9.861], [2.837, 3.448, 9.152], [5.062, 7.736, 9.603], [8.251, 4.642, 6.311], [4.497, 4.642, 10.996], [8.319, 7.016, 12.369], [2.151, 6.73, 15.427], [6.03, 10.327, 8.716], [4.247, 4.987, 6.548], [6.564, 0.514, 10.075], [10.263, 1.562, 8.799], [2.217, 8.537, 10.395], [8.074, 7.434, 7.72], [4.642, 2.486, 6.294], [9.298, 1.867, 6.027], [9.106, 3.44, 5.589], [10.027, 9.021, 12.908], [2.879, 0.58, 6.201], [8.067, 0.323, 10.773], [10.048, 4.488, 13.262], [4.71, 0.629, 8.175], [7.489, 8.835, 5.606], [8.06, 1.238, 12.104], [4.408, 0.924, 6.585], [10.463, 5.063, 11.803], [0.961, 9.726, 12.741], [7.22, 0.104, 7.662], [6.347, 8.434, 14.505], [5.75, 8.758, 8.479], [9.016, 5.047, 7.7], [2.831, 7.26, 6.645], [1.658, 9.812, 11.226], [1.976, 9.322, 16.082], [1.318, 0.357, 6.581], [1.547, 7.996, 7.372], [1.514, 3.631, 10.121], [7.898, 1.758, 14.721], [1.316, 5.195, 9.756], [7.268, 7.373, 6.286], [4.265, 6.544, 6.968], [8.069, 9.218, 10.926], [5.257, 3.793, 6.98], [1.049, 0.831, 8.118], [7.291, 8.015, 11.694], [5.643, 7.14, 6.326], [7.098, 10.354, 6.05], [3.379, 2.384, 13.707], [3.843, 8.325, 10.509], [0.276, 7.023, 7.654], [1.525, 8.2, 15.027], [6.418, 8.699, 12.907], [0.239, 2.889, 9.527], [8.124, 0.929, 5.389], [0.351, 6.114, 10.671], [2.071, 2.064, 19.795], [0.454, 1.939, 23.181], [0.455, 7.194, 23.179], [5.707, 3.092, 23.602], [0.44, 7.511, 17.822], [5.725, 3.843, 17.919], [9.208, 8.344, 23.604], [9.206, 9.779, 22.075], [0.355, 0.997, 19.498], [5.684, 0.061, 19.806], [2.2, 8.342, 23.605], [7.454, 7.196, 23.184], [7.454, 0.69, 21.594], [3.954, 0.69, 21.592], [2.205, 4.528, 22.082], [5.705, 8.343, 23.611], [9.205, 5.902, 23.552], [6.018, 5.5, 16.531], [5.361, 2.447, 16.093], [5.708, 7.314, 19.64], [4.138, 6.27, 16.005], [2.201, 8.772, 18.188], [7.556, 0.8, 19.395], [9.237, 7.37, 19.766], [7.458, 3.416, 21.787], [3.955, 5.941, 21.597], [0.458, 5.933, 21.599], [9.97, 5.858, 14.124], [0.456, 3.407, 21.79], [3.954, 7.192, 23.183], [5.702, 0.652, 23.549], [2.204, 9.777, 22.074], [4.254, 2.613, 18.69], [0.455, 8.657, 21.781], [2.208, 5.9, 23.553], [5.706, 4.532, 22.078], [2.23, 7.346, 19.713], [3.816, 0.866, 19.507], [0.721, 4.864, 17.841], [5.704, 9.78, 22.08], [9.208, 4.53, 22.081], [7.4, 6.33, 19.528], [7.939, 10.307, 17.62], [9.504, 4.778, 19.925], [2.275, 3.464, 18.319], [9.149, 2.088, 19.569], [2.203, 3.089, 23.61], [5.51, 4.757, 19.85], [3.955, 3.415, 21.793], [2.55, 2.609, 16.378], [2.232, 4.802, 19.935], [4.01, 6.282, 19.443], [3.792, 4.928, 17.706], [9.204, 0.649, 23.548], [3.956, 8.664, 21.794], [0.454, 0.683, 21.596], [7.828, 7.394, 17.684], [9.164, 10.001, 19.91], [7.454, 5.942, 21.6], [8.97, 5.159, 16.451], [9.261, 8.734, 18.24], [9.205, 3.091, 23.607], [5.703, 5.901, 23.552], [3.12, 0.167, 17.747], [7.455, 1.946, 23.177], [0.525, 6.167, 19.512], [7.454, 8.664, 21.793], [2.203, 0.647, 23.546], [3.954, 1.942, 23.178], [6.838, 1.013, 16.162], [2.206, 9.966, 19.953], [3.736, 7.531, 17.655], [1.971, 8.712, 13.573], [4.542, 3.836, 12.861], [10.405, 7.946, 15.246], [1.604, 0.82, 16.566], [4.108, 4.626, 14.712], [1.697, 2.338, 13.11], [9.315, 3.748, 18.222], [0.528, 2.231, 17.796], [3.87, 2.952, 15.318], [8.676, 3.667, 13.073], [9.31, 7.558, 13.755], [7.006, 2.165, 17.97], [7.509, 4.658, 18.429], [0.672, 3.528, 13.903], [6.294, 9.84, 15.297], [1.069, 0.728, 13.366], [7.601, 6.272, 16.327], [0.216, 5.982, 16.107], [5.051, 7.562, 14.879], [7.7, 7.503, 14.936]]}, "structure_after_r2SCAN": {"cell_angstrom": [10.5, 10.5, 29.0], "elements": "O O O O O O Si O O O O Si O Si O O O O O O Si Si O O O Si O O Si Si O O Si O O O Si Si O O O Si O Si O Si O O O O O Si Si Si O O Si Si O Si O Si O Si O O O Si O O O Si O Hf Hf O O Hf O Hf Hf O O Hf O O Hf O O O O O Hf Hf Hf O O O O O O Hf O Hf O O O Hf O Hf O Hf Hf Hf O O Hf O O O O O O Hf O O O O O O O O Hf O O O Hf Hf O O Hf Hf O O O Sc O Sc O Al Sc O Al O Al O O O O O Al Sc O O", "tags": "01110010100100101010101110010100001011001011010001100111001001001101110112221122112222222111111122212222122211122111112121111222112112212122211111111111111111111111", "positions_angstrom": [[5.513, 0.102, 5.702], [9.392, 0.708, 9.895], [1.988, 3.076, 11.528], [6.246, 7.322, 10.63], [1.048, 9.253, 6.465], [4.401, 6.578, 8.59], [4.231, 4.019, 9.613], [0.268, 1.223, 5.661], [6.234, 2.938, 13.036], [9.171, 1.807, 7.647], [7.974, 6.078, 5.533], [7.741, 2.39, 13.239], [6.774, 4.021, 6.511], [9.333, 6.546, 8.274], [0.45, 10.21, 17.985], [2.059, 8.61, 8.779], [1.333, 7.342, 11.045], [5.366, 3.629, 8.592], [9.518, 6.583, 9.861], [2.837, 3.448, 9.152], [5.068, 7.736, 9.604], [8.251, 4.642, 6.311], [4.528, 4.589, 11.011], [8.329, 7.044, 12.392], [2.185, 6.8, 15.446], [6.03, 10.327, 8.716], [4.247, 4.987, 6.548], [6.57, 0.518, 10.072], [10.263, 1.562, 8.799], [2.223, 8.54, 10.395], [8.074, 7.434, 7.72], [4.642, 2.486, 6.294], [9.298, 1.867, 6.027], [9.106, 3.44, 5.589], [10.049, 9.052, 12.916], [2.879, 0.58, 6.201], [8.069, 0.333, 10.78], [10.079, 4.521, 13.286], [4.71, 0.629, 8.175], [7.489, 8.835, 5.606], [8.075, 1.248, 12.115], [4.408, 0.924, 6.585], [10.47, 5.088, 11.818], [0.98, 9.761, 12.739], [7.22, 0.104, 7.662], [6.372, 8.496, 14.52], [5.75, 8.758, 8.479], [9.016, 5.047, 7.7], [2.831, 7.26, 6.645], [1.67, 9.818, 11.22], [2.003, 9.391, 16.102], [1.318, 0.357, 6.581], [1.547, 7.996, 7.372], [1.512, 3.64, 10.119], [7.942, 1.771, 14.746], [1.305, 5.201, 9.751], [7.268, 7.373, 6.286], [4.265, 6.544, 6.968], [8.076, 9.23, 10.934], [5.257, 3.793, 6.98], [1.049, 0.831, 8.118], [7.296, 8.035, 11.71], [5.643, 7.14, 6.326], [7.098, 10.354, 6.05], [3.402, 2.422, 13.734], [3.847, 8.325, 10.509], [0.276, 7.023, 7.654], [1.556, 8.269, 15.045], [6.425, 8.734, 12.916], [0.241, 2.891, 9.523], [8.124, 0.929, 5.389], [0.35, 6.125, 10.675], [2.111, 2.165, 19.837], [0.491, 2.077, 23.211], [0.492, 7.332, 23.209], [5.744, 3.23, 23.632], [0.474, 7.602, 17.841], [5.762, 3.927, 17.946], [9.245, 8.482, 23.634], [9.242, 9.917, 22.105], [0.392, 1.097, 19.529], [5.722, 0.16, 19.846], [2.236, 8.48, 23.635], [7.491, 7.333, 23.214], [7.491, 0.828, 21.624], [3.99, 0.828, 21.622], [2.241, 4.666, 22.112], [5.742, 8.481, 23.641], [9.242, 6.039, 23.582], [6.056, 5.573, 16.553], [5.383, 2.492, 16.102], [5.749, 7.413, 19.656], [4.166, 6.331, 16.032], [2.241, 8.857, 18.209], [7.593, 0.904, 19.42], [9.275, 7.497, 19.797], [7.495, 3.554, 21.817], [3.991, 6.079, 21.627], [0.494, 6.07, 21.629], [9.992, 5.894, 14.145], [0.493, 3.545, 21.82], [3.991, 7.33, 23.213], [5.738, 0.79, 23.579], [2.24, 9.915, 22.104], [4.293, 2.703, 18.726], [0.491, 8.794, 21.811], [2.244, 6.037, 23.583], [5.743, 4.67, 22.108], [2.266, 7.46, 19.744], [3.852, 0.961, 19.538], [0.756, 4.959, 17.878], [5.741, 9.918, 22.11], [9.245, 4.668, 22.111], [7.441, 6.424, 19.552], [7.972, 10.398, 17.642], [9.521, 4.916, 19.954], [2.318, 3.558, 18.362], [9.182, 2.198, 19.585], [2.239, 3.227, 23.64], [5.549, 4.865, 19.875], [3.992, 3.553, 21.823], [2.582, 2.694, 16.416], [2.273, 4.916, 19.963], [4.051, 6.385, 19.473], [3.833, 5.011, 17.734], [9.24, 0.787, 23.578], [3.992, 8.801, 21.824], [0.491, 0.821, 21.626], [7.868, 7.476, 17.707], [9.2, 10.12, 19.933], [7.49, 6.08, 21.63], [9.005, 5.252, 16.488], [9.294, 8.832, 18.264], [9.242, 3.229, 23.637], [5.74, 6.039, 23.582], [3.169, 0.253, 17.769], [7.492, 2.084, 23.207], [0.563, 6.283, 19.543], [7.49, 8.802, 21.823], [2.24, 0.785, 23.576], [3.99, 2.08, 23.208], [6.856, 1.07, 16.189], [2.239, 10.077, 19.974], [3.765, 7.604, 17.674], [1.998, 8.766, 13.584], [4.59, 3.862, 12.901], [10.439, 8.001, 15.257], [1.65, 0.9, 16.613], [4.136, 4.675, 14.742], [1.724, 2.374, 13.118], [9.356, 3.851, 18.264], [0.578, 2.318, 17.84], [3.89, 3.002, 15.344], [8.726, 3.666, 13.095], [9.335, 7.599, 13.769], [7.019, 2.242, 17.994], [7.543, 4.737, 18.464], [0.723, 3.578, 13.915], [6.314, 9.91, 15.301], [1.083, 0.77, 13.34], [7.631, 6.356, 16.356], [0.25, 6.056, 16.145], [5.08, 7.624, 14.908], [7.729, 7.581, 14.952]]}, "run_times": ["melt and quench of 2 cells with the learned potential PET-MAD, 64 runs (164 atoms): 2,060 to 5,225 s each on 4 vCPUs (AMD EPYC, Intel Xeon).", "r²SCAN relaxation, 128 runs (164 atoms): 98 to 963 s each on 16 vCPUs (AMD EPYC, Intel Xeon).", "HSE06 single point, 4 runs (164 atoms): 377 to 1,376 s each on 16 vCPUs (AMD EPYC, Intel Xeon)."]}